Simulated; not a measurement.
{"formula": "PaTe2At2", "space_group": "C2/m", "property": "magnetic ordering temperature, exchange couplings and magnons", "method": {"name": "r²SCAN+rVV10 fit to collinear orders' energies, with a classical Monte Carlo", "program": "The DFT code and UppASD 6.0.2", "known_error": "Our tests had too few crystals with such spins to give its error."}, "notes": ["These values belong to the calculated collinear order, which may well not be the real one, and another order would have others.", "The couplings are from the energies of collinear orders, with the relaxed crystal held. 11 runs were made, in cells of up to 20 atoms. The k-meshes have 54 to 108 points. The order's distortion, which is averaged out of the structure, is left out of these runs too. It lowers the calculated order, so the model can understate that order's stability and its ordering temperature.", "The Curie–Weiss temperature is much rougher than an ordering temperature, and can have the wrong sign where couplings compete.", "With the same couplings, quantum spins S would have mean-field and Curie–Weiss temperatures (S + 1)/S times as large as these classical ones.", "The remaining notes are on the crystal's structure and ground state.", "Nearly all the compounds of At from which the hull is built are copies of like elements' compounds, so a missing competing phase is likelier than usual.", "Few compounds of Pa have been made, so a missing competing phase is likelier than usual.", "Spin–orbit coupling, left out unless a result names it, is strong in At. In our r²SCAN tests it raised four astatides' formation energies by 0.2 eV per At atom, lowered KAtF₄'s by as much, and narrowed the astatides' gaps by up to 0.9 eV.", "A partly filled 5f shell has several states in r²SCAN, and a calculation can end in one that is up to 0.1 eV per atom above the lowest, with another gap and another ranking of the magnetic orders. In our tests, r²SCAN's volumes for metals with moments on uranium, plutonium or americium ran from 6% too small to 15% too large.", "The ground state's moments on protactinium are the spins alone, without the orbital moments that spin–orbit coupling brings. The real moments on protactinium, and their order, may be quite different, and in many such metals they vanish.", "r²SCAN+rVV10 can choose the wrong magnetic order, or give one to a crystal that really has none."], "caution": "Some of these results are doubtful; see the notes after them.", "structure": {"cell": {"a": 7.72, "b": 14.15, "c": 7.858, "beta": 110.68}, "sites": [["Pa", "4g", 0, 0.1356, 0], ["Te", "4i", 0.1307, 0, 0.3394], ["Te", "4i", 0.3426, 0, 0.1223], ["At", "8j", 0.2331, 0.2058, 0.7452]], "relaxed_in": "r²SCAN+rVV10", "starting_structure": "a guess, made by putting other elements into another crystal's structure, with its cell estimated from like compounds, by learned potentials and a fit to DFT's volumes"}, "values": {"neel_temperature_K": null}, "ground_state": {"method": "r²SCAN+rVV10", "program": "dft", "energy_above_hull_meV_per_atom": 10, "magnetic_order": "antiferromagnetic", "kind_of_order_is_decided_in_this_method": false}, "notes_on_the_results": {"notes": ["The fit is too poor for any of the figures below to be given as a value. Such a misfit comes from couplings of more than two spins, from orbitals that are filled differently in different orders, or from longer couplings than could be fitted.", "They are fitted to E = −Σ J e·e over pairs of unit vectors, so a positive J favours parallel spins. There are 4 couplings, out to 7.9 Å, which take in those of longer bonds. Of the couplings, 3 are too small to tell from none, and taken as none. The fit misses the energies by 4.7 meV per spin, where those energies span 39 meV per spin. The spins are Pa 1.0 μB, by the orders' net moments. In this method it is a metal, whose couplings can reach much further than these cells show, so the fit is rougher than an insulator's. Spin–orbit coupling is left out, and the functional describes the f moments of Pa badly, so what follows may be far from the truth.", "The chief couplings in meV, each with the first atom's number of such neighbours: Pa–Pa +33.4 (1 at 3.84 Å).", "All of one atom's couplings add up to: Pa +33.4 meV.", "In the model this order is stable against every small turn, so no spiral, canting or other order lies lower.", "In a classical Monte Carlo (UppASD) it is disordered even at a twenty-fifth of the 129 K of mean field, so no ordering temperature or magnons are given. Its couplings of over a twentieth of the strongest join the spins only into small groups. The Curie–Weiss temperature is +129 K.", "The remaining notes are on the crystal's structure and ground state.", "The magnetic order is undecided, since the lowest states are too close to rank with confidence.", "In its magnetic order, a distortion strains the crystal by up to 0.2% and shifts atoms by up to 0.04 Å, which is averaged out in the structure that is given.", "In r²SCAN+rVV10, a gap as narrow as this crystal's is often half the real one, or less."]}, "run_times": {"this_property": ["r²SCAN+rVV10 single point, 11 runs (spin-polarised): from 96 s (10 atoms, 108 k-points) to 11 min (20 atoms, 60 k-points) on 16 vCPUs (Intel Xeon), summing to 63 min.", "UppASD, classical Heisenberg Monte Carlo temperature scan with the model's ground state and spin waves (4 spins and 2 couplings per cell, supercells of some thousands of spins): 6 s on 16 vCPUs (AMD EPYC).", "Together these used 17 vCPU-hours."]}}